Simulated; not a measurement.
{"material": "CuZn(110) on Ta-ended TaN(0001) (ε-TaN structure)", "family": "metal films on conducting carbides and nitrides", "design": {"metal": "CuZn(110)", "substrate": "epsilon-TaN(0001):Ta"}, "interface": "CuZn(110) on Ta-ended TaN(0001) (ε-TaN structure)", "metal_structure": "caesium chloride", "model": "A clean film on a clean face, at 0 K. It is strained to a common cell with at least six of its atoms to a layer, and never to a smaller one or a multiple of that, even where the two lattices match, so it usually meets the face at many different sites. The work of adhesion is the work to part them, or twice the metal's surface energy if that is less. The contact angle follows from it by the Young–Dupré equation.", "method": "r²SCAN+rVV10 with PAW at 450 eV, in the DFT code. The learned potential PET-MAD searched for the face's reconstruction and the film's placing, and DFT relaxed the lowest that it found, with the ceramic's lower half held and the film's outer layers rigid. There is no dipole correction. Each material's crystal and surface energy, and an insulator's band edges, were calculated once beforehand, and aren't among this design's timed runs.", "check_against_measurements": {"summary": "The work of adhesion was compared with published wetting, mostly read at second hand (Samsonov 1980, Xiao 1996, Nicholas 1998, Frage 2002, and others). Nearly all is of liquid drops, whose works were divided by 0.78, the median ratio of the liquids' measured tensions to the calculated surface energies. Only six pairs on these crystals were scored, too few for a verdict. Changes between Ag, Cu, Co and Ni on TiN were 0.89 J/m² off, against 1.68 for predicting none. The one change of substrate was 2.7 J/m² off, against a single doubtful angle for Co on ZrN, so the least change is supported only for a change of metal. On TiN and TiC, Ag, Cu, Co and Sn came out 0.5 to 1.2 J/m² too high. Pairs that reacted in the laboratory or were disputed were left out, though some are allowed here, such as Co on TiC. The angle was not scored, and the height is unchecked. Those six are all on the rock salt structure. Two that were found later, Cu on Mo₂C and Ag on Ti₂SnC, were missed by 0.1 and 0.2 J/m². The second was calculated to wet fully, so its value is just twice silver's surface energy. The other structures are unchecked, as are films of Sb, Bi and compounds.", "properties": {"work of adhesion": {"bar": "missed, with an error in a change of 1.30 J/m² where at most 0.45 was allowed, on 4 independent changes where 8 were needed", "least_change_taken_as_resolved": "1.5 J/m²"}}}, "warnings": ["This face's ending names its highest atoms, or an ionic crystal's highest cation, which needn't make up its whole outer plane.", "The film is perfectly ordered, and none of its elements is let gather at a face. Its contact angle is only formal."], "caution": "Some of these results are doubtful; see the notes after them.", "work_of_adhesion_J_per_m2": 3.23, "work_to_part_J_per_m2": 4.98, "work_to_part_before_sides_relax_J_per_m2": 5.4, "work_to_part_by_PET_MAD_J_per_m2": 4.7, "given_back_as_sides_relax_J_per_m2": {"film": 0.42, "ceramic": 0.01}, "contact_angle_degrees": 0, "metal_surface_energy_J_per_m2": 1.61, "ceramic_surface_energy_mean_of_both_faces_J_per_m2": 3.96, "first_layer_above_highest_ceramic_atom_angstrom": 2.01, "first_layer_to_nearest_ceramic_atom": {"Cu–Ta": {"least_angstrom": 2.63, "mean_angstrom": 2.68, "film_atoms": 10, "film_atoms_near_the_least": 10, "near_means_within_angstrom": 0.35}, "Cu–N": {"least_angstrom": 3.3, "mean_angstrom": 3.67, "film_atoms": 10, "film_atoms_near_the_least": 1, "near_means_within_angstrom": 0.35}, "Zn–Ta": {"least_angstrom": 2.66, "mean_angstrom": 2.72, "film_atoms": 10, "film_atoms_near_the_least": 10, "near_means_within_angstrom": 0.35}, "Zn–N": {"least_angstrom": 3.37, "mean_angstrom": 3.6, "film_atoms": 10, "film_atoms_near_the_least": 6, "near_means_within_angstrom": 0.35}}, "in_the_top_angstrom_of_a_cell_of_the_bare_face": "2 Ta", "area_angstrom2": 116.6, "film_principal_strains": [0.0348, -0.0567], "angle_as_laid_between_film_shortest_in_plane_bond_and_face_shortest_repeat_degrees": 0.0, "k_mesh": [5, 1, 1], "crystals": ["TaN is indexed in P-62m, with a = 5.189 Å, c = 2.904 Å, as DFT relaxed it. It started from the Crystallography Open Database's entry 2106407, which PET-MAD relaxed first.", "CuZn is indexed in Pm-3m, with a = 2.906 Å, as DFT relaxed it. It started from the Crystallography Open Database's entry 9008814, which PET-MAD relaxed first."], "structure_relaxed_by_PET_MAD": {"cell_angstrom": [[5.189, 0.0, 0.0], [-2.594, 22.469, 0.0], [0.0, 0.0, 26.68]], "elements": ["Ta", "Ta", "Ta", "Ta", "Ta", "N", "N", "N", "N", "N", "N", "N", "N", "N", "N", "N", "N", "N", "N", "N", "Ta", "Ta", "Ta", "Ta", "Ta", "Ta", "Ta", "Ta", "Ta", "Ta", "Ta", "Ta", "Ta", "Ta", "Ta", "N", "N", "N", "N", "N", "N", "N", "N", "N", "N", "N", "N", "N", "N", "N", "Ta", "Ta", "Ta", "Ta", "Ta", "Ta", "Ta", "Ta", "Ta", "Ta", "Ta", "Ta", "Ta", "Ta", "Ta", "N", "N", "N", "N", "N", "N", "N", "N", "N", "N", "N", "N", "N", "N", "N", "Ta", "Ta", "Ta", "Ta", "Ta", "Ta", "Ta", "Ta", "Ta", "Ta", "Zn", "Zn", "Zn", "Zn", "Zn", "Zn", "Zn", "Zn", "Zn", "Zn", "Cu", "Cu", "Cu", "Cu", "Cu", "Cu", "Cu", "Cu", "Cu", "Cu", "Zn", "Zn", "Zn", "Zn", "Zn", "Zn", "Zn", "Zn", "Zn", "Zn", "Cu", "Cu", "Cu", "Cu", "Cu", "Cu", "Cu", "Cu", "Cu", "Cu", "Zn", "Zn", "Zn", "Zn", "Zn", "Zn", "Zn", "Zn", "Zn", "Zn", "Cu", "Cu", "Cu", "Cu", "Cu", "Cu", "Cu", "Cu", "Cu", "Cu", "Zn", "Zn", "Zn", "Zn", "Zn", "Zn", "Zn", "Zn", "Zn", "Zn", "Cu", "Cu", "Cu", "Cu", "Cu", "Cu", "Cu", "Cu", "Cu", "Cu"], "positions_angstrom": [[2.594, 22.469, 5.5], [2.594, 4.494, 5.5], [-0.0, 8.987, 5.5], [2.594, 13.481, 5.5], [-0.0, 17.975, 5.5], [1.933, -0.0, 5.515], [4.527, 4.494, 5.515], [1.933, 8.987, 5.515], [-0.662, 13.481, 5.515], [1.933, 17.975, 5.515], [1.628, 2.819, 5.515], [4.222, 7.313, 5.515], [1.628, 11.807, 5.515], [-0.967, 16.301, 5.515], [1.628, 20.794, 5.515], [4.222, 1.674, 5.515], [1.628, 6.168, 5.515], [-0.967, 10.662, 5.515], [1.628, 15.155, 5.515], [-0.967, 19.649, 5.515], [-0.0, 2.996, 6.701], [2.594, 7.49, 6.701], [-0.0, 11.983, 6.701], [2.594, 16.477, 6.701], [-0.0, 20.971, 6.701], [2.594, 1.498, 6.701], [-0.0, 5.992, 6.701], [2.594, 10.486, 6.701], [-0.0, 14.979, 6.701], [2.594, 19.473, 6.701], [0.0, 0.0, 8.281], [2.594, 4.494, 8.281], [-0.0, 8.988, 8.281], [2.594, 13.481, 8.281], [-0.0, 17.975, 8.281], [2.038, 0.0, 8.281], [4.632, 4.494, 8.281], [2.038, 8.988, 8.281], [-0.557, 13.481, 8.281], [2.038, 17.975, 8.281], [1.576, 2.729, 8.281], [4.17, 7.223, 8.281], [1.576, 11.717, 8.281], [-1.019, 16.21, 8.281], [1.576, 20.704, 8.281], [4.17, 1.765, 8.281], [1.576, 6.259, 8.281], [-1.019, 10.752, 8.281], [1.576, 15.246, 8.281], [-1.019, 19.74, 8.281], [-0.008, 2.995, 9.727], [2.598, 7.489, 9.731], [0.0, 11.98, 9.729], [2.598, 16.479, 9.721], [-0.008, 20.97, 9.728], [2.586, 1.497, 9.728], [0.002, 5.993, 9.731], [2.596, 10.484, 9.732], [0.004, 14.978, 9.722], [2.59, 19.475, 9.728], [2.574, 22.467, 11.217], [2.59, 4.488, 11.217], [0.006, 8.989, 11.231], [2.602, 13.477, 11.209], [-0.001, 17.982, 11.213], [-0.582, 22.468, 11.182], [4.625, 4.499, 11.193], [2.04, 8.984, 11.196], [-0.553, 13.483, 11.187], [2.031, 17.981, 11.189], [1.561, 2.73, 11.186], [4.184, 7.226, 11.197], [1.579, 11.718, 11.191], [-1.002, 16.217, 11.182], [1.556, 20.709, 11.191], [4.15, 1.758, 11.192], [1.588, 6.256, 11.194], [-1.019, 10.746, 11.2], [1.594, 15.241, 11.17], [-1.03, 19.734, 11.194], [-0.027, 2.984, 12.623], [2.619, 7.487, 12.639], [0.0, 11.979, 12.629], [2.607, 16.491, 12.604], [-0.029, 20.976, 12.636], [2.556, 1.483, 12.638], [0.026, 5.985, 12.641], [2.586, 10.478, 12.645], [0.036, 14.986, 12.616], [2.563, 19.491, 12.637], [2.554, 17.967, 14.904], [4.026, 15.821, 14.862], [6.384, 20.221, 14.967], [1.208, 24.686, 14.935], [2.58, 22.429, 13.958], [-0.066, 26.909, 13.95], [2.652, 31.44, 14.0], [4.032, 29.092, 14.968], [1.288, 33.728, 14.945], [5.161, 35.952, 13.952], [5.191, 18.023, 13.858], [1.419, 15.665, 14.847], [3.839, 20.212, 14.922], [3.78, 24.688, 14.888], [-0.175, 22.461, 14.948], [2.476, 26.92, 14.873], [5.193, 31.466, 14.935], [1.428, 29.285, 14.9], [3.903, 33.766, 14.917], [2.604, 35.969, 14.877], [4.185, 18.695, 16.929], [5.501, 16.554, 16.882], [2.632, 21.026, 17.004], [4.567, 25.604, 17.031], [6.172, 23.266, 17.044], [3.053, 27.902, 17.047], [4.017, 32.36, 17.007], [0.248, 30.027, 17.028], [2.566, 34.596, 17.025], [1.216, 36.76, 16.878], [2.815, 16.514, 16.944], [3.893, 36.77, 16.905], [1.579, 18.739, 17.064], [3.574, 23.305, 16.996], [5.19, 20.963, 17.064], [2.044, 25.594, 17.059], [2.772, 30.286, 16.809], [5.769, 27.634, 16.56], [1.382, 32.327, 17.044], [5.157, 34.596, 17.009], [2.891, 17.689, 19.124], [4.707, 15.442, 19.124], [6.264, 19.936, 19.124], [2.631, 24.429, 19.124], [4.447, 22.182, 19.124], [0.815, 26.676, 19.124], [2.372, 31.17, 19.124], [4.188, 28.923, 19.124], [0.556, 33.417, 19.124], [3.928, 35.664, 19.124], [5.485, 17.689, 19.124], [2.112, 15.442, 19.124], [3.669, 19.936, 19.124], [5.226, 24.429, 19.124], [1.853, 22.182, 19.124], [3.41, 26.676, 19.124], [4.966, 31.17, 19.124], [1.594, 28.923, 19.124], [3.15, 33.417, 19.124], [1.334, 35.664, 19.124], [4.577, 18.812, 21.18], [6.393, 16.565, 21.18], [2.761, 21.059, 21.18], [4.318, 25.553, 21.18], [6.134, 23.306, 21.18], [2.502, 27.8, 21.18], [4.058, 32.294, 21.18], [0.685, 30.047, 21.18], [2.242, 34.54, 21.18], [0.426, 36.787, 21.18], [3.799, 16.565, 21.18], [3.02, 36.787, 21.18], [1.983, 18.812, 21.18], [3.539, 23.306, 21.18], [5.356, 21.059, 21.18], [1.723, 25.553, 21.18], [3.28, 30.047, 21.18], [5.096, 27.8, 21.18], [1.464, 32.294, 21.18], [4.837, 34.54, 21.18]]}, "structure_relaxed_by_DFT": {"cell_angstrom": [[5.189, 0.0, 0.0], [-2.594, 22.469, 0.0], [0.0, 0.0, 26.68]], "elements": ["Ta", "Ta", "Ta", "Ta", "Ta", "N", "N", "N", "N", "N", "N", "N", "N", "N", "N", "N", "N", "N", "N", "N", "Ta", "Ta", "Ta", "Ta", "Ta", "Ta", "Ta", "Ta", "Ta", "Ta", "Ta", "Ta", "Ta", "Ta", "Ta", "N", "N", "N", "N", "N", "N", "N", "N", "N", "N", "N", "N", "N", "N", "N", "Ta", "Ta", "Ta", "Ta", "Ta", "Ta", "Ta", "Ta", "Ta", "Ta", "Ta", "Ta", "Ta", "Ta", "Ta", "N", "N", "N", "N", "N", "N", "N", "N", "N", "N", "N", "N", "N", "N", "N", "Ta", "Ta", "Ta", "Ta", "Ta", "Ta", "Ta", "Ta", "Ta", "Ta", "Zn", "Zn", "Zn", "Zn", "Zn", "Zn", "Zn", "Zn", "Zn", "Zn", "Cu", "Cu", "Cu", "Cu", "Cu", "Cu", "Cu", "Cu", "Cu", "Cu", "Zn", "Zn", "Zn", "Zn", "Zn", "Zn", "Zn", "Zn", "Zn", "Zn", "Cu", "Cu", "Cu", "Cu", "Cu", "Cu", "Cu", "Cu", "Cu", "Cu", "Zn", "Zn", "Zn", "Zn", "Zn", "Zn", "Zn", "Zn", "Zn", "Zn", "Cu", "Cu", "Cu", "Cu", "Cu", "Cu", "Cu", "Cu", "Cu", "Cu", "Zn", "Zn", "Zn", "Zn", "Zn", "Zn", "Zn", "Zn", "Zn", "Zn", "Cu", "Cu", "Cu", "Cu", "Cu", "Cu", "Cu", "Cu", "Cu", "Cu"], "positions_angstrom": [[2.594, 22.469, 5.5], [2.594, 4.494, 5.5], [-0.0, 8.987, 5.5], [2.594, 13.481, 5.5], [-0.0, 17.975, 5.5], [1.933, -0.0, 5.515], [4.527, 4.494, 5.515], [1.933, 8.987, 5.515], [-0.662, 13.481, 5.515], [1.933, 17.975, 5.515], [1.628, 2.819, 5.515], [4.222, 7.313, 5.515], [1.628, 11.807, 5.515], [-0.967, 16.301, 5.515], [1.628, 20.794, 5.515], [4.222, 1.674, 5.515], [1.628, 6.168, 5.515], [-0.967, 10.662, 5.515], [1.628, 15.155, 5.515], [-0.967, 19.649, 5.515], [-0.0, 2.996, 6.701], [2.594, 7.49, 6.701], [-0.0, 11.983, 6.701], [2.594, 16.477, 6.701], [-0.0, 20.971, 6.701], [2.594, 1.498, 6.701], [-0.0, 5.992, 6.701], [2.594, 10.486, 6.701], [-0.0, 14.979, 6.701], [2.594, 19.473, 6.701], [0.0, 0.0, 8.281], [2.594, 4.494, 8.281], [0.0, 8.988, 8.281], [2.594, 13.481, 8.281], [0.0, 17.975, 8.281], [2.038, 0.0, 8.281], [4.632, 4.494, 8.281], [2.038, 8.988, 8.281], [-0.557, 13.481, 8.281], [2.038, 17.975, 8.281], [1.576, 2.729, 8.281], [4.17, 7.223, 8.281], [1.576, 11.717, 8.281], [-1.019, 16.21, 8.281], [1.576, 20.704, 8.281], [4.17, 1.765, 8.281], [1.576, 6.259, 8.281], [-1.019, 10.752, 8.281], [1.576, 15.246, 8.281], [-1.019, 19.74, 8.281], [-0.009, 2.994, 9.706], [2.596, 7.488, 9.714], [-0.001, 11.978, 9.709], [2.599, 16.478, 9.703], [-0.007, 20.97, 9.709], [2.588, 1.497, 9.709], [0.005, 5.992, 9.711], [2.596, 10.482, 9.712], [0.005, 14.977, 9.704], [2.59, 19.474, 9.709], [2.575, 22.465, 11.181], [2.592, 4.485, 11.182], [0.004, 8.981, 11.196], [2.601, 13.47, 11.176], [0.002, 17.978, 11.194], [-0.581, 22.463, 11.16], [4.625, 4.494, 11.16], [2.037, 8.979, 11.169], [-0.558, 13.476, 11.156], [2.032, 17.975, 11.157], [1.563, 2.727, 11.158], [4.181, 7.223, 11.168], [1.574, 11.713, 11.163], [-1.001, 16.216, 11.148], [1.56, 20.706, 11.158], [4.152, 1.757, 11.159], [1.588, 6.249, 11.162], [-1.02, 10.739, 11.169], [1.593, 15.235, 11.146], [-1.026, 19.733, 11.16], [-0.025, 2.987, 12.578], [2.611, 7.479, 12.6], [-0.008, 11.977, 12.59], [2.608, 16.471, 12.561], [-0.025, 20.97, 12.596], [2.563, 1.486, 12.592], [0.021, 5.984, 12.593], [2.58, 10.478, 12.598], [0.029, 14.974, 12.572], [2.577, 19.486, 12.588], [2.537, 17.963, 14.833], [4.032, 15.825, 14.8], [6.385, 20.22, 14.903], [1.204, 24.678, 14.879], [2.575, 22.408, 13.888], [-0.039, 26.914, 13.895], [2.659, 31.405, 13.948], [4.04, 29.068, 14.917], [1.278, 33.708, 14.888], [5.134, 35.931, 13.897], [5.166, 18.048, 13.819], [1.433, 15.64, 14.782], [3.845, 20.192, 14.856], [3.773, 24.686, 14.813], [-0.204, 22.46, 14.891], [2.468, 26.909, 14.821], [5.177, 31.454, 14.876], [1.434, 29.275, 14.845], [3.893, 33.757, 14.854], [2.569, 35.957, 14.82], [4.203, 18.711, 16.868], [5.508, 16.584, 16.797], [2.662, 21.059, 16.928], [4.563, 25.622, 16.944], [6.168, 23.279, 16.98], [3.007, 27.928, 16.986], [4.041, 32.382, 16.953], [0.273, 30.035, 16.957], [2.56, 34.605, 16.949], [1.177, 36.785, 16.818], [2.808, 16.537, 16.856], [3.847, 36.79, 16.851], [1.603, 18.772, 16.984], [3.568, 23.337, 16.916], [5.212, 20.975, 16.976], [2.033, 25.607, 16.979], [2.804, 30.318, 16.71], [5.73, 27.649, 16.504], [1.399, 32.333, 16.966], [5.155, 34.627, 16.918], [2.896, 17.7, 19.037], [4.712, 15.453, 19.037], [6.269, 19.947, 19.037], [2.636, 24.44, 19.037], [4.453, 22.194, 19.037], [0.82, 26.688, 19.037], [2.377, 31.181, 19.037], [4.193, 28.934, 19.037], [0.561, 33.428, 19.037], [3.934, 35.675, 19.037], [5.49, 17.7, 19.037], [2.118, 15.453, 19.037], [3.674, 19.947, 19.037], [5.231, 24.44, 19.037], [1.858, 22.194, 19.037], [3.415, 26.687, 19.037], [4.972, 31.181, 19.037], [1.599, 28.934, 19.037], [3.155, 33.428, 19.037], [1.339, 35.675, 19.037], [4.582, 18.823, 21.092], [6.398, 16.576, 21.092], [2.766, 21.07, 21.092], [4.323, 25.564, 21.092], [6.139, 23.317, 21.092], [2.507, 27.811, 21.092], [4.063, 32.305, 21.092], [0.691, 30.058, 21.092], [2.247, 34.552, 21.092], [0.431, 36.798, 21.092], [3.804, 16.576, 21.092], [3.026, 36.798, 21.092], [1.988, 18.823, 21.092], [3.545, 23.317, 21.092], [5.361, 21.07, 21.092], [1.728, 25.564, 21.092], [3.285, 30.058, 21.092], [5.101, 27.811, 21.092], [1.469, 32.305, 21.092], [4.842, 34.552, 21.092]]}, "work_of_adhesion_is_capped": "The calculated work to part is larger than the metal's own work of cohesion, so the work of adhesion is the latter. The work to part is the interface's, and a margin of under about 0.1 J/m² doesn't settle which would break first.", "notes_on_the_results": {"warnings": ["The first layer's atoms have moved sideways against one another by 0.9 Å in rms, so that layer has turned or rearranged under the rest of the film, and the results are for that structure. In PET-MAD this placing takes 4.70 J/m² to part, against a median of 4.67 for all 16.", "The first layer has been pulled out of shape. For 2 of its 10 Zn, the nearest atom of the film's other layers is 3.28 to 3.32 Å away, against 2.51 Å as it was laid. Parting the film just behind that layer wasn't calculated."]}, "run_times": ["search of a film's placings with PET-MAD (170 atoms): 250 s on 16 vCPUs (Intel Xeon).", "r²SCAN+rVV10 relaxation of a slab, 5 runs (80 to 170 atoms): 96 to 665 s each on 16 vCPUs (AMD EPYC, Intel Xeon)."]}